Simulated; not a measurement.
{"material": "amorphous Al₀.₆B₀.₄O₀.₃₃N₀.₇₈ on Si", "family": "amorphous insulators on silicon, germanium and other cubic channels", "design": {"channel": "Si", "host": "Al", "guest": "B", "share": 0.4, "nitrogen": 0.7}, "what": "one periodic stack of amorphous Al₀.₆B₀.₄O₀.₃₃N₀.₇₈ and Si(001), with two interfaces", "formula": "Al45B30N67O28Si88", "method": "A stack is periodic, with two abrupt interfaces on Si(001), and has no native oxide, interlayer, hydrogen or fixed charge. The insulator has just enough extra anions to take the electrons of the faces' cut bonds. The insulator was melted and quenched between the faces by the learned potential PET-MAD, with every mass set to 25 u, under restraints that keep the channel whole, its back bonds free of anions, the anions apart and the film unpolarised. Then r²SCAN relaxed it for up to about eight steps at one k-point, with the channel's inner planes held, and lined up the two sides by the potentials at their atoms. The insulator's edges are medians over 6 cells of the glass alone, which PET-MAD quenched and r²SCAN relaxed. They are from PBE0 with 1/ε∞ of exact exchange, in one snapshot of PET-MAD's zero-point and 300 K vibrations. The channel's edges are HSE06's at r²SCAN's lattice, with the valence edge raised as spin–orbit coupling raises r²SCAN's. The code is our DFT code, but for the channel's lattice and spin–orbit shift and the glass's ε∞, which are VASP's.", "check_against_measurements": {"summary": "This method failed its check, against internal photoemission from one group on 12 channels and photoemission from seven groups on silicon. Between channels, a change in the insulator's conduction edge over the channel's valence edge was 0.68 eV off (root mean square), where 0.5 was allowed and predicting no change gives 0.70. A change of insulator was 0.69 eV off for electrons, against 0.64, and 0.87 for holes, against 0.92. Without silica, both were about twice as far off as predicting no change. Against internal photoemission, the conduction edges of insulators other than silica lay 0.5 eV too low on silicon, on average, and 0.5 eV too high on germanium. Barriers for holes were 0.7 eV too high on average, and Al₂O₃'s and HfO₂'s on silicon 0.9 to 2.3 eV too high. Nine of the alloy channels weren't compared, SiGe among them. The channel's gap, which the barrier for electrons subtracts, is unchecked, as are the density, the permittivity and the bonds.", "properties": {}}, "caveats": ["The potential feels no long-range field, and it sets where the ions near the interface end up, and so the interface's dipole. Melting eight pairs again in r²SCAN moved their mean barriers by up to 0.7 eV, and the standard errors leave that out.", "A stack has a gap if r²SCAN gives it over 0.3 eV at its one k-point. The others are averaged in, and the mean is unsound if they are the majority.", "By our own rule, a cell is partly crystallised if its cations' strongest Bragg peak is over half a perfect crystal's. Glassy ones have 0.15 to 0.4 of it, and some lie between.", "The hybrid's gaps of these glasses can miss those of real films by about 2 eV either way. Silica's is 9.9 eV against a measured 8.9 (Afanas'ev and Stesmans, 2000)."], "why_null": "On silicon, melts by this potential put the conduction edges of Al₂O₃, AlN and ZrO₂ 0.9 to 1.7 eV below those from internal photoemission, so such melts' barriers are left null where the cations are mostly Al or mostly Zr.", "against_photoemission": "This very pair wasn't compared. In the check's AlN on Si, the insulator's conduction edge over the channel's valence edge is 1.70 eV below one group's measured value, and the barrier for holes is 0.53 eV below what follows from that group's gap of the insulator. Nitrogen moves the valence edge, and this design may miss by another amount.", "this_stack": {"electron_barrier_ev": null, "hole_barrier_ev": null, "r2scan_gap_at_one_k_point_ev": 0.033}, "mean_of_all_stacks": {"electron_barrier_ev": null, "hole_barrier_ev": null, "percent_with_a_gap": 70.0}, "partly_crystallised": false, "strongest_bragg_peak_of_the_cations": 0.159, "mean_atom_of_the_channel_faces": {"bonds_to_insulator_anions": 1.75, "bonds_to_insulator_cations": 0.188, "bonds_along_the_face": 0.125, "share_with_under_four_bonds": 0.125}, "largest_force_left_ev_angstrom": 0.162, "quench_ps": 13.8, "structure_from_learned_potential": {"lattice_angstrom": [[10.88, 0.0, 0.0], [0.0, 10.88, 0.0], [0.0, 0.0, 31.241]], "sites_fractional": [["Si", 0.972, 0.998, 0.4464], ["Si", 0.3042, 0.2481, 0.4365], ["Si", 0.0221, 0.501, 0.4457], ["Si", 0.2075, 0.7059, 0.4251], ["Si", 0.5294, 0.0163, 0.429], ["Si", 0.7188, 0.2284, 0.438], ["Si", 0.4801, 0.4705, 0.4269], ["Si", 0.7757, 0.7818, 0.442], ["Si", 0.134, 0.3635, 0.3991], ["Si", 0.3896, 0.1208, 0.3855], ["Si", 0.1126, 0.8812, 0.3976], ["Si", 0.3771, 0.6264, 0.3911], ["Si", 0.6335, 0.3726, 0.3898], ["Si", 0.8748, 0.1302, 0.3953], ["Si", 0.6422, 0.8729, 0.3902], ["Si", 0.8835, 0.6242, 0.4005], ["Si", 0.0036, 0.2512, 0.3514], ["Si", 0.2462, 0.9965, 0.3499], ["Si", 0.9986, 0.7477, 0.3513], ["Si", 0.2464, 0.4932, 0.3502], ["Si", 0.5042, 0.255, 0.3452], ["Si", 0.758, 0.0047, 0.3481], ["Si", 0.5051, 0.7538, 0.3489], ["Si", 0.7579, 0.5082, 0.3509], ["Si", 0.125, 0.125, 0.3047], ["Si", 0.375, 0.375, 0.3047], ["Si", 0.125, 0.625, 0.3047], ["Si", 0.375, 0.875, 0.3047], ["Si", 0.625, 0.125, 0.3047], ["Si", 0.875, 0.375, 0.3047], ["Si", 0.625, 0.625, 0.3047], ["Si", 0.875, 0.875, 0.3047], ["Si", 0.0, 0.0, 0.2612], ["Si", 0.25, 0.25, 0.2612], ["Si", 0.0, 0.5, 0.2612], ["Si", 0.25, 0.75, 0.2612], ["Si", 0.5, 0.0, 0.2612], ["Si", 0.75, 0.25, 0.2612], ["Si", 0.5, 0.5, 0.2612], ["Si", 0.75, 0.75, 0.2612], ["Si", 0.125, 0.375, 0.2177], ["Si", 0.375, 0.125, 0.2177], ["Si", 0.125, 0.875, 0.2177], ["Si", 0.375, 0.625, 0.2177], ["Si", 0.625, 0.375, 0.2177], ["Si", 0.875, 0.125, 0.2177], ["Si", 0.625, 0.875, 0.2177], ["Si", 0.875, 0.625, 0.2177], ["Si", 0.0, 0.25, 0.1741], ["Si", 0.25, 0.0, 0.1741], ["Si", 0.0, 0.75, 0.1741], ["Si", 0.25, 0.5, 0.1741], ["Si", 0.5, 0.25, 0.1741], ["Si", 0.75, 0.0, 0.1741], ["Si", 0.5, 0.75, 0.1741], ["Si", 0.75, 0.5, 0.1741], ["Si", 0.125, 0.125, 0.1306], ["Si", 0.375, 0.375, 0.1306], ["Si", 0.125, 0.625, 0.1306], ["Si", 0.375, 0.875, 0.1306], ["Si", 0.625, 0.125, 0.1306], ["Si", 0.875, 0.375, 0.1306], ["Si", 0.625, 0.625, 0.1306], ["Si", 0.875, 0.875, 0.1306], ["Si", 0.002, 0.004, 0.0853], ["Si", 0.2548, 0.2427, 0.0863], ["Si", 0.9949, 0.5036, 0.0884], ["Si", 0.254, 0.7462, 0.0899], ["Si", 0.5011, 0.0017, 0.088], ["Si", 0.7444, 0.2545, 0.0854], ["Si", 0.5025, 0.4983, 0.0842], ["Si", 0.7453, 0.7541, 0.0877], ["Si", 0.1171, 0.3665, 0.0492], ["Si", 0.3807, 0.1151, 0.0407], ["Si", 0.1484, 0.8816, 0.0469], ["Si", 0.367, 0.6208, 0.0436], ["Si", 0.6271, 0.3804, 0.0362], ["Si", 0.8687, 0.1284, 0.0427], ["Si", 0.6219, 0.8779, 0.0441], ["Si", 0.8724, 0.6362, 0.045], ["Si", 0.9783, 0.2718, 0.9997], ["Si", 0.3101, 0.9418, 0.9971], ["Si", 0.0279, 0.749, 0.0091], ["Si", 0.2057, 0.5174, 0.0051], ["Si", 0.5079, 0.2324, 0.9951], ["Si", 0.7269, 0.0198, 0.9983], ["Si", 0.4714, 0.7727, 0.0056], ["Si", 0.7889, 0.4921, 0.9955], ["N", 0.1876, 0.4304, 0.9603], ["Al", 0.8337, 0.658, 0.9084], ["B", 0.357, 0.962, 0.7293], ["O", 0.0639, 0.8001, 0.5162], ["N", 0.581, 0.7863, 0.5928], ["Al", 0.2733, 0.3498, 0.922], ["B", 0.308, 0.8185, 0.5621], ["B", 0.8714, 0.3371, 0.5006], ["Al", 0.7459, 0.8393, 0.7504], ["Al", 0.3133, 0.1448, 0.7625], ["Al", 0.9756, 0.7598, 0.7955], ["Al", 0.7291, 0.9215, 0.512], ["N", 0.4211, 0.2613, 0.9492], ["Al", 0.5929, 0.7262, 0.841], ["Al", 0.535, 0.7565, 0.703], ["N", 0.0762, 0.9508, 0.9033], ["N", 0.2894, 0.9358, 0.5411], ["N", 0.2921, 0.1594, 0.4842], ["N", 0.2354, 0.6725, 0.7133], ["Al", 0.1985, 0.5976, 0.7716], ["N", 0.4897, 0.8408, 0.8662], ["Al", 0.1295, 0.9507, 0.5254], ["Al", 0.6553, 0.321, 0.6186], ["O", 0.0127, 0.8488, 0.9696], ["O", 0.6866, 0.11, 0.6847], ["B", 0.4767, 0.7578, 0.6174], ["O", 0.7722, 0.4506, 0.7889], ["Al", 0.5414, 0.2793, 0.9034], ["N", 0.2607, 0.9843, 0.7599], ["B", 0.316, 0.7491, 0.7395], ["Al", 0.9404, 0.3774, 0.7017], ["N", 0.0215, 0.7186, 0.5982], ["N", 0.6901, 0.7478, 0.4865], ["N", 0.6464, 0.3487, 0.8443], ["N", 0.9507, 0.164, 0.6153], ["N", 0.0384, 0.0564, 0.7678], ["O", 0.7491, 0.5699, 0.951], ["Al", 0.2433, 0.3809, 0.7243], ["N", 0.4439, 0.0331, 0.6222], ["N", 0.8483, 0.6891, 0.7579], ["B", 0.4359, 0.1532, 0.8337], ["N", 0.686, 0.5714, 0.546], ["N", 0.1119, 0.879, 0.8081], ["O", 0.2879, 0.708, 0.5433], ["N", 0.0887, 0.6393, 0.8162], ["N", 0.9769, 0.6869, 0.6912], ["N", 0.0654, 0.0665, 0.4864], ["B", 0.6132, 0.1603, 0.7878], ["Al", 0.046, 0.388, 0.5423], ["B", 0.7454, 0.3377, 0.8066], ["Al", 0.5639, 0.9656, 0.5873], ["N", 0.8233, 0.5132, 0.7045], ["Al", 0.0768, 0.1264, 0.9137], ["Al", 0.2355, 0.1284, 0.6805], ["Al", 0.1086, 0.5969, 0.6834], ["B", 0.9704, 0.2613, 0.8416], ["O", 0.0224, 0.1845, 0.9607], ["O", 0.6863, 0.6634, 0.8838], ["N", 0.1402, 0.6078, 0.4608], ["B", 0.7783, 0.4623, 0.663], ["Al", 0.1674, 0.4, 0.6383], ["N", 0.6138, 0.1236, 0.4565], ["Al", 0.9553, 0.8206, 0.5585], ["N", 0.2545, 0.4523, 0.8718], ["Al", 0.299, 0.692, 0.6513], ["N", 0.8896, 0.9169, 0.8114], ["O", 0.7997, 0.0656, 0.5297], ["B", 0.919, 0.9938, 0.7706], ["N", 0.7596, 0.2886, 0.4855], ["B", 0.2109, 0.9083, 0.9106], ["O", 0.4187, 0.6664, 0.9059], ["O", 0.7057, 0.9502, 0.6178], ["Al", 0.5859, 0.6068, 0.9266], ["N", 0.7268, 0.9564, 0.8681], ["Al", 0.5234, 0.1105, 0.6726], ["O", 0.7928, 0.8381, 0.5593], ["Al", 0.5195, 0.5226, 0.6806], ["N", 0.2634, 0.8172, 0.8842], ["Al", 0.3528, 0.1167, 0.9219], ["B", 0.7403, 0.2749, 0.8692], ["N", 0.6779, 0.825, 0.8043], ["N", 0.1583, 0.2669, 0.5249], ["O", 0.9195, 0.9218, 0.6525], ["N", 0.8388, 0.2774, 0.8394], ["O", 0.9341, 0.2361, 0.7292], ["N", 0.963, 0.4301, 0.4894], ["B", 0.7617, 0.8987, 0.828], ["Al", 0.7234, 0.5585, 0.7534], ["N", 0.8432, 0.3526, 0.6481], ["N", 0.1871, 0.2243, 0.7352], ["O", 0.3783, 0.239, 0.5524], ["O", 0.0711, 0.0994, 0.6898], ["B", 0.686, 0.6532, 0.5153], ["Al", 0.2351, 0.3472, 0.8217], ["N", 0.468, 0.6693, 0.653], ["N", 0.7696, 0.0121, 0.9438], ["N", 0.0987, 0.4321, 0.6943], ["Al", 0.077, 0.5061, 0.8549], ["O", 0.0152, 0.9765, 0.5674], ["N", 0.6735, 0.8375, 0.699], ["B", 0.1013, 0.617, 0.5944], ["N", 0.532, 0.0882, 0.8073], ["B", 0.7035, 0.1309, 0.9397], ["B", 0.3953, 0.3261, 0.6608], ["Al", 0.412, 0.0022, 0.5079], ["Al", 0.2227, 0.7725, 0.8281], ["N", 0.5303, 0.4538, 0.9005], ["N", 0.8758, 0.8229, 0.9097], ["N", 0.6591, 0.4877, 0.6425], ["Al", 0.397, 0.5354, 0.8743], ["N", 0.2148, 0.0023, 0.6384], ["N", 0.3267, 0.7071, 0.7852], ["N", 0.0946, 0.6217, 0.9897], ["N", 0.4004, 0.0842, 0.7122], ["Al", 0.0341, 0.5014, 0.9517], ["O", 0.5532, 0.7004, 0.9706], ["Al", 0.929, 0.7619, 0.6441], ["N", 0.9123, 0.4052, 0.9798], ["Al", 0.6681, 0.1655, 0.5211], ["Al", 0.786, 0.1545, 0.7299], ["N", 0.7, 0.2341, 0.7724], ["N", 0.2808, 0.2684, 0.6425], ["B", 0.9875, 0.8711, 0.9278], ["O", 0.105, 0.5486, 0.5543], ["Al", 0.1547, 0.6633, 0.516], ["N", 0.8568, 0.9033, 0.4655], ["Al", 0.669, 0.6167, 0.5999], ["B", 0.7876, 0.9289, 0.9069], ["B", 0.1517, 0.1645, 0.4942], ["O", 0.9754, 0.5602, 0.901], ["N", 0.34, 0.2175, 0.8148], ["O", 0.4334, 0.9372, 0.458], ["B", 0.1415, 0.9712, 0.7759], ["N", 0.5185, 0.5581, 0.8296], ["O", 0.219, 0.2006, 0.9067], ["B", 0.287, 0.2374, 0.5239], ["B", 0.3266, 0.9559, 0.6237], ["Al", 0.7633, 0.9594, 0.6737], ["O", 0.006, 0.1414, 0.8616], ["N", 0.4664, 0.1267, 0.8789], ["Al", 0.9213, 0.1233, 0.5594], ["B", 0.8865, 0.6358, 0.7167], ["N", 0.7026, 0.2276, 0.91], ["B", 0.5786, 0.4557, 0.8549], ["N", 0.5092, 0.2668, 0.645], ["N", 0.3948, 0.8392, 0.7192], ["O", 0.036, 0.3729, 0.6046], ["O", 0.9143, 0.2833, 0.5401], ["B", 0.7185, 0.8263, 0.5999], ["O", 0.3918, 0.3688, 0.4502], ["N", 0.0634, 0.3482, 0.8333], ["N", 0.8264, 0.9926, 0.7392], ["N", 0.2863, 0.4562, 0.7761], ["Al", 0.4361, 0.5625, 0.7772], ["Al", 0.5615, 0.9889, 0.8564], ["Al", 0.0393, 0.0314, 0.6377], ["N", 0.6276, 0.1355, 0.9795], ["B", 0.0609, 0.1555, 0.7314], ["B", 0.9401, 0.2907, 0.6214], ["O", 0.7762, 0.7271, 0.6241], ["N", 0.3479, 0.8177, 0.6098], ["O", 0.6525, 0.2408, 0.5719], ["N", 0.3852, 0.4224, 0.6905], ["Al", 0.3976, 0.1933, 0.6047], ["N", 0.2808, 0.9766, 0.9443], ["Al", 0.0184, 0.9816, 0.8441], ["N", 0.5594, 0.5956, 0.7347], ["N", 0.1847, 0.5764, 0.6291], ["N", 0.5711, 0.0091, 0.5318], ["B", 0.3942, 0.7832, 0.8873]]}, "structure_after_r2scan": {"lattice_angstrom": [[10.88, 0.0, 0.0], [0.0, 10.88, 0.0], [0.0, 0.0, 31.241]], "sites_fractional": [["Si", 0.9672, 0.9992, 0.4451], ["Si", 0.2983, 0.2465, 0.4356], ["Si", 0.0158, 0.4992, 0.4455], ["Si", 0.2, 0.7068, 0.4255], ["Si", 0.5223, 0.0128, 0.4269], ["Si", 0.7146, 0.2266, 0.4374], ["Si", 0.4705, 0.4656, 0.4211], ["Si", 0.7691, 0.7832, 0.4418], ["Si", 0.13, 0.362, 0.3987], ["Si", 0.3831, 0.1207, 0.384], ["Si", 0.1083, 0.8821, 0.3971], ["Si", 0.3735, 0.6326, 0.3913], ["Si", 0.6327, 0.3721, 0.3886], ["Si", 0.8726, 0.132, 0.3949], ["Si", 0.6391, 0.8708, 0.3887], ["Si", 0.8784, 0.6236, 0.4001], ["Si", 0.0019, 0.2505, 0.3505], ["Si", 0.243, 0.9938, 0.3491], ["Si", 0.9962, 0.7455, 0.3512], ["Si", 0.245, 0.4917, 0.3503], ["Si", 0.502, 0.2534, 0.345], ["Si", 0.7565, 0.0047, 0.3482], ["Si", 0.5041, 0.7532, 0.3478], ["Si", 0.7565, 0.5083, 0.3499], ["Si", 0.125, 0.125, 0.3047], ["Si", 0.375, 0.375, 0.3047], ["Si", 0.125, 0.625, 0.3047], ["Si", 0.375, 0.875, 0.3047], ["Si", 0.625, 0.125, 0.3047], ["Si", 0.875, 0.375, 0.3047], ["Si", 0.625, 0.625, 0.3047], ["Si", 0.875, 0.875, 0.3047], ["Si", 0.0, 0.0, 0.2612], ["Si", 0.25, 0.25, 0.2612], ["Si", 0.0, 0.5, 0.2612], ["Si", 0.25, 0.75, 0.2612], ["Si", 0.5, 0.0, 0.2612], ["Si", 0.75, 0.25, 0.2612], ["Si", 0.5, 0.5, 0.2612], ["Si", 0.75, 0.75, 0.2612], ["Si", 0.125, 0.375, 0.2177], ["Si", 0.375, 0.125, 0.2177], ["Si", 0.125, 0.875, 0.2177], ["Si", 0.375, 0.625, 0.2177], ["Si", 0.625, 0.375, 0.2177], ["Si", 0.875, 0.125, 0.2177], ["Si", 0.625, 0.875, 0.2177], ["Si", 0.875, 0.625, 0.2177], ["Si", 0.0, 0.25, 0.1741], ["Si", 0.25, 0.0, 0.1741], ["Si", 0.0, 0.75, 0.1741], ["Si", 0.25, 0.5, 0.1741], ["Si", 0.5, 0.25, 0.1741], ["Si", 0.75, 0.0, 0.1741], ["Si", 0.5, 0.75, 0.1741], ["Si", 0.75, 0.5, 0.1741], ["Si", 0.125, 0.125, 0.1306], ["Si", 0.375, 0.375, 0.1306], ["Si", 0.125, 0.625, 0.1306], ["Si", 0.375, 0.875, 0.1306], ["Si", 0.625, 0.125, 0.1306], ["Si", 0.875, 0.375, 0.1306], ["Si", 0.625, 0.625, 0.1306], ["Si", 0.875, 0.875, 0.1306], ["Si", 0.0006, 0.0048, 0.0853], ["Si", 0.2533, 0.2437, 0.0859], ["Si", 0.9953, 0.5041, 0.0877], ["Si", 0.2518, 0.7472, 0.0895], ["Si", 0.5002, 0.002, 0.0877], ["Si", 0.7438, 0.2543, 0.0849], ["Si", 0.5012, 0.4982, 0.0843], ["Si", 0.7451, 0.7542, 0.0876], ["Si", 0.114, 0.3632, 0.0475], ["Si", 0.3762, 0.1133, 0.0402], ["Si", 0.1447, 0.8826, 0.0466], ["Si", 0.3651, 0.6203, 0.0437], ["Si", 0.623, 0.3793, 0.0354], ["Si", 0.8659, 0.1261, 0.0416], ["Si", 0.6199, 0.8762, 0.0437], ["Si", 0.8696, 0.6349, 0.0444], ["Si", 0.9721, 0.2713, 0.9983], ["Si", 0.3068, 0.9381, 0.9968], ["Si", 0.0239, 0.7491, 0.0085], ["Si", 0.2031, 0.5208, 0.0032], ["Si", 0.5037, 0.2302, 0.9947], ["Si", 0.7225, 0.018, 0.9976], ["Si", 0.4686, 0.7722, 0.005], ["Si", 0.7833, 0.4921, 0.9952], ["N", 0.1815, 0.4283, 0.9599], ["Al", 0.8259, 0.657, 0.908], ["B", 0.3445, 0.9606, 0.7277], ["O", 0.0521, 0.8001, 0.5142], ["N", 0.567, 0.7908, 0.5907], ["Al", 0.2671, 0.3459, 0.9218], ["B", 0.2974, 0.8182, 0.5608], ["B", 0.8632, 0.3351, 0.5002], ["Al", 0.7343, 0.8382, 0.7494], ["Al", 0.3022, 0.1425, 0.7615], ["Al", 0.9637, 0.7585, 0.7957], ["Al", 0.7185, 0.924, 0.5112], ["N", 0.4155, 0.2592, 0.9487], ["Al", 0.5831, 0.7254, 0.8412], ["Al", 0.5248, 0.7558, 0.7025], ["N", 0.0681, 0.9499, 0.903], ["N", 0.2804, 0.9342, 0.5384], ["N", 0.29, 0.1593, 0.4831], ["N", 0.2234, 0.6731, 0.7124], ["Al", 0.1879, 0.5971, 0.7716], ["N", 0.4797, 0.8404, 0.8655], ["Al", 0.1199, 0.9499, 0.5241], ["Al", 0.647, 0.32, 0.6203], ["O", 0.0042, 0.8476, 0.9693], ["O", 0.6756, 0.1105, 0.6827], ["B", 0.4642, 0.7592, 0.6159], ["O", 0.759, 0.4495, 0.7877], ["Al", 0.5352, 0.2782, 0.9027], ["N", 0.2483, 0.9824, 0.7583], ["B", 0.3038, 0.7495, 0.7385], ["Al", 0.9277, 0.378, 0.7023], ["N", 0.0098, 0.7187, 0.5965], ["N", 0.6786, 0.7522, 0.485], ["N", 0.6351, 0.3461, 0.8432], ["N", 0.938, 0.1634, 0.6149], ["N", 0.0264, 0.0538, 0.7657], ["O", 0.743, 0.5692, 0.9506], ["Al", 0.2311, 0.3804, 0.7243], ["N", 0.4316, 0.0326, 0.6208], ["N", 0.8376, 0.6891, 0.7568], ["B", 0.4267, 0.1516, 0.8327], ["N", 0.6633, 0.5775, 0.5452], ["N", 0.1012, 0.8789, 0.8078], ["O", 0.2772, 0.7082, 0.5416], ["N", 0.0783, 0.6383, 0.8156], ["N", 0.9635, 0.6851, 0.6894], ["N", 0.0626, 0.067, 0.4836], ["B", 0.6014, 0.1593, 0.7871], ["Al", 0.0373, 0.3861, 0.543], ["B", 0.7333, 0.3363, 0.8057], ["Al", 0.5525, 0.968, 0.5861], ["N", 0.8105, 0.513, 0.7039], ["Al", 0.0695, 0.126, 0.9121], ["Al", 0.2235, 0.1285, 0.6796], ["Al", 0.0971, 0.5971, 0.6835], ["B", 0.9607, 0.2611, 0.8405], ["O", 0.0142, 0.1886, 0.9582], ["O", 0.6793, 0.6606, 0.8828], ["N", 0.1326, 0.607, 0.4597], ["B", 0.7661, 0.4629, 0.6625], ["Al", 0.155, 0.4014, 0.6385], ["N", 0.6093, 0.12, 0.451], ["Al", 0.9444, 0.8221, 0.5573], ["N", 0.2462, 0.4494, 0.8715], ["Al", 0.2884, 0.6933, 0.6519], ["N", 0.8784, 0.9158, 0.8105], ["O", 0.7921, 0.0668, 0.5272], ["B", 0.9074, 0.9921, 0.7695], ["N", 0.75, 0.2889, 0.4848], ["B", 0.2022, 0.9059, 0.9106], ["O", 0.4096, 0.666, 0.9055], ["O", 0.6947, 0.9514, 0.6161], ["Al", 0.5797, 0.6052, 0.9261], ["N", 0.717, 0.9531, 0.8674], ["Al", 0.5117, 0.1105, 0.6718], ["O", 0.782, 0.8392, 0.5575], ["Al", 0.507, 0.5227, 0.6803], ["N", 0.2538, 0.816, 0.8837], ["Al", 0.3472, 0.1147, 0.922], ["B", 0.7323, 0.2728, 0.8683], ["N", 0.6666, 0.8225, 0.8031], ["N", 0.152, 0.2687, 0.5228], ["O", 0.9068, 0.9211, 0.6504], ["N", 0.8291, 0.2754, 0.8377], ["O", 0.9202, 0.2348, 0.7278], ["N", 0.9544, 0.428, 0.4883], ["B", 0.7505, 0.8954, 0.8272], ["Al", 0.7112, 0.5596, 0.7533], ["N", 0.8296, 0.3527, 0.647], ["N", 0.1761, 0.2223, 0.7336], ["O", 0.3707, 0.2393, 0.5519], ["O", 0.0595, 0.0989, 0.6886], ["B", 0.6696, 0.6589, 0.5148], ["Al", 0.2266, 0.3452, 0.8216], ["N", 0.4582, 0.6689, 0.6509], ["N", 0.7646, 0.0106, 0.9427], ["N", 0.0862, 0.4319, 0.6939], ["Al", 0.0689, 0.5044, 0.8546], ["O", 0.0035, 0.9782, 0.5644], ["N", 0.6635, 0.8355, 0.6972], ["B", 0.0897, 0.6176, 0.5942], ["N", 0.5222, 0.0843, 0.8063], ["B", 0.6984, 0.13, 0.9389], ["B", 0.3829, 0.3264, 0.6601], ["Al", 0.4018, 0.0057, 0.5062], ["Al", 0.2118, 0.7716, 0.8277], ["N", 0.5227, 0.453, 0.9001], ["N", 0.8695, 0.8213, 0.9082], ["N", 0.6462, 0.4877, 0.6418], ["Al", 0.3882, 0.5345, 0.8746], ["N", 0.2017, 0.0046, 0.6359], ["N", 0.3156, 0.7078, 0.7841], ["N", 0.0929, 0.6241, 0.9879], ["N", 0.3875, 0.0831, 0.7104], ["Al", 0.0281, 0.5013, 0.9513], ["O", 0.5488, 0.7038, 0.9686], ["Al", 0.9156, 0.7609, 0.6427], ["N", 0.9067, 0.4056, 0.9793], ["Al", 0.6624, 0.169, 0.5231], ["Al", 0.7734, 0.1535, 0.729], ["N", 0.6847, 0.2349, 0.7702], ["N", 0.2682, 0.2695, 0.6412], ["B", 0.9794, 0.8703, 0.9275], ["O", 0.0932, 0.5472, 0.5534], ["Al", 0.1424, 0.6628, 0.5162], ["N", 0.8495, 0.9059, 0.4625], ["Al", 0.6513, 0.618, 0.6001], ["B", 0.7799, 0.9275, 0.9061], ["B", 0.1451, 0.166, 0.4931], ["O", 0.9681, 0.5583, 0.9005], ["N", 0.3306, 0.2151, 0.8131], ["O", 0.4256, 0.9378, 0.4563], ["B", 0.1295, 0.9701, 0.7754], ["N", 0.5085, 0.5568, 0.8292], ["O", 0.2132, 0.1975, 0.9056], ["B", 0.2802, 0.2377, 0.5233], ["B", 0.3142, 0.9561, 0.623], ["Al", 0.7518, 0.9594, 0.6726], ["O", 0.9976, 0.1396, 0.8601], ["N", 0.4582, 0.1272, 0.8779], ["Al", 0.908, 0.1214, 0.5601], ["B", 0.8745, 0.6357, 0.7159], ["N", 0.6963, 0.2268, 0.9092], ["B", 0.5694, 0.4539, 0.8545], ["N", 0.4961, 0.2666, 0.6435], ["N", 0.382, 0.8379, 0.7167], ["O", 0.0243, 0.3714, 0.6041], ["O", 0.9082, 0.2793, 0.5386], ["B", 0.706, 0.8273, 0.5983], ["O", 0.387, 0.3687, 0.4473], ["N", 0.0541, 0.3477, 0.832], ["N", 0.814, 0.9915, 0.7382], ["N", 0.2759, 0.4558, 0.7753], ["Al", 0.4255, 0.5628, 0.7773], ["Al", 0.5521, 0.988, 0.8563], ["Al", 0.027, 0.0319, 0.6378], ["N", 0.623, 0.1334, 0.9788], ["B", 0.0506, 0.1524, 0.7304], ["B", 0.9276, 0.2899, 0.6215], ["O", 0.7633, 0.7267, 0.622], ["N", 0.3341, 0.8183, 0.6086], ["O", 0.6528, 0.2435, 0.5728], ["N", 0.3717, 0.423, 0.6892], ["Al", 0.3824, 0.1923, 0.6046], ["N", 0.2754, 0.9735, 0.9438], ["Al", 0.0061, 0.9784, 0.8446], ["N", 0.5472, 0.5967, 0.7337], ["N", 0.1729, 0.5774, 0.6285], ["N", 0.5622, 0.0149, 0.5299], ["B", 0.3849, 0.7831, 0.8872]]}, "definitions": "The barrier for holes is the channel's valence edge less the insulator's, and that for electrons is the insulator's conduction edge less the channel's. By our own rule, the glass's valence edge passes over one filled level for every 20 anions, which in oxides usually puts it 0.2 to 0.7 eV under the highest, and with nitrogen can put it further. Its conduction edge passes over up to as many empty levels that are spread over fewer than ten atoms.", "run_times": ["r²SCAN and HSE06 on the channel's crystal in our DFT code (8 atoms): 26 s on 16 vCPUs (Intel Xeon).", "melt, quench and vibrations of the glass with PET-MAD, 6 runs (137 atoms): 3,500 to 3,659 s each on 4 vCPUs (AMD EPYC).", "r²SCAN relaxation of the glass in our DFT code, 6 runs (137 atoms): 143 to 413 s each on 16 vCPUs (AMD EPYC, Intel Xeon).", "levels of the glass in our DFT code, once with HSE06 and twice with dielectric-dependent PBE0, 6 runs (137 atoms): 150 to 351 s each on 16 vCPUs (AMD EPYC, Intel Xeon).", "melt and quench of the insulator on the channel with PET-MAD, 10 runs (258 atoms): 602 to 1,133 s each on 16 vCPUs (AMD EPYC, Intel Xeon).", "r²SCAN relaxation of the stack in our DFT code, 10 runs (258 atoms): 82 to 277 s each on 16 vCPUs (AMD EPYC, Intel Xeon)."]}